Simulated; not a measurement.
{"formula": "Ag3Ga3SiSe8", "space_group": "P-4", "property": "refractive index and optical absorption", "method": {"name": "r²SCAN+rVV10 by independent particles, moved to HSE06's gap, without excitons, local fields, phonons or spin–orbit coupling", "program": "dft", "known_error": "In our tests on 54 crystals with direct gaps over 1.2 eV, it missed the refractive index measured below the gap by 3% on average, while Abbe numbers were about a quarter too high, and absorption near the edge was often only half the measured."}, "notes": ["The onsets share the error of HSE06's gap. In our tests on 80 compounds of Cu or Ag, HSE06 missed the measured gap by 0.35 eV on average, and was usually too narrow.", "The remaining notes are on the crystal's structure and ground state.", "r²SCAN+rVV10 puts Cu's and Ag's filled d levels too high, so such a compound's gap is typically 0.6 to 1.1 eV too narrow, and can close."], "caution": "Some of these results are doubtful; see the notes after them.", "structure": {"cell": {"a": 5.967, "c": 10.415}, "sites": [["Ag", "1a", 0, 0, 0], ["Ag", "2g", 0, 0.5, 0.2648], ["Ga", "1c", 0.5, 0.5, 0], ["Ga", "2g", 0, 0.5, 0.7375], ["Si", "1b", 0, 0, 0.5], ["Se", "4h", 0.2226, 0.2548, 0.6032], ["Se", "4h", 0.2504, 0.7192, 0.8683]], "relaxed_in": "r²SCAN+rVV10", "starting_structure": "a guess, made by putting other elements into another crystal's structure, and relaxing or resizing it with learned potentials"}, "values": {"refractive_index_at_long_wavelengths": 2.61, "electronic_permittivity": 6.82, "refractive_index_at_589_nm": 2.91, "birefringence_at_long_wavelengths": 0.063, "birefringence_at_589_nm": 0.001, "abbe_number": null, "onset_of_direct_absorption_at_1_per_μm_eV": 2.23, "onset_above_band_gap_eV": 0.14, "onset_of_direct_absorption_at_10_per_μm_eV": 2.95, "direct_absorption_at_589_nm_per_μm": 0.22, "efficiency_of_an_ideal_solar_cell_0.5_μm_thick_by_direct_absorption_percent": 17.6}, "ground_state": {"method": "r²SCAN+rVV10", "program": "dft", "energy_above_hull_meV_per_atom": 3, "magnetic_order": "none"}, "notes_on_the_results": {"notes": ["Every transition is moved up by 0.59 eV, which makes the least direct gap 2.10 eV, as in HSE06. That is also its band gap.", "The transition across r²SCAN+rVV10's least direct gap, at Γ, is allowed: its Kane energy 2|p|²/m is 2.35 eV, as a mean over polarisations (0.00 across c and 7.1 along c).", "Some polarisation reaches 1 per μm at 2.12 eV, and at 2.28 eV all of them do, a spread of 0.15 eV. By axis, it is first reached at 2.28 eV across c and 2.12 eV along c.", "Up to 9 eV, the mean ε₂, smoothed, has a peak of 9.3 at 5.7 eV.", "Light of 589 nm lies above the direct gap, so the index there is the real part of a complex one, which we haven't tested and which can change fast with the wavelength. The mean index rises by 0.2266 from 656 to 486 nm, for an Abbe number of 8.4, which doesn't count, since the crystal absorbs at or near those wavelengths.", "Sunlight (AM1.5G) offers 12.6 mA/cm² above the band gap of 2.10 eV, of which a film 500 nm thick on a mirror, with no reflection at its front, absorbs 10.7. With only the radiative loss of a perfect absorber with that gap, a film's efficiency would be 17.6%.", "Spin–orbit coupling, which is left out, narrows the band gap by 0.05 eV, and may move the onsets by as much."]}, "run_times": {"this_property": ["HSE06 single point with band energies (15 atoms, 75 k-points, bands at 7 k-points): 2.1 min on 16 vCPUs (AMD EPYC).", "r²SCAN+rVV10 single point with independent-particle optics, 2 runs (15 atoms, 75 k-points): 45 s (1 k-point for the optics, 27 empty bands) and 14 min (68 empty bands) on 4 vCPUs (AMD EPYC).", "Together these used 91 vCPU-minutes."]}}